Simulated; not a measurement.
{"formula": "BaPtAl2", "space_group": "R-3m", "property": "optical response and colour of a metal", "method": {"name": "r²SCAN", "program": "dft", "known_error": "In our tests on 21 metals, its reflectance near 633 nm missed the measured one by 4 percentage points in the median, but by 19 to 28 in copper, TiN and AuAl₂, and in an earlier test by 38 in VN."}, "notes": ["The spectrum is that of independent particles, without local fields or spin–orbit coupling. The free electrons' damping isn't calculated, but taken as 0.1 eV. The transitions between bands are smeared by 0.1 eV, and their lifetimes, which would smooth peaks and dips, are left out.", "These are the figures of the magnetic order that is given, and can change much with that order. The plasma energy and colour can be far off if the moments are false.", "The lowest plasmon is taken as the first energy at which ε₁ rises through zero with an ε₂ under 2, or under 5 if that zero is sharp. The strongest peak of energy loss can lie far higher. Over 8 eV ε₁ often grazes zero, so the plasmon can be many eV wide, and another zero could have counted. Its energy hasn't been tested against measurement.", "The remaining notes are on the crystal's structure and ground state.", "r²SCAN can give a metal moments that are too large, or that the real one lacks, and can choose the wrong order."], "values": {"unscreened_plasma_energy_of_free_electrons_eV": 4.54, "least_unscreened_plasma_energy_over_polarisations_eV": 2.42, "polarisation_of_plasmon_and_onset": "across c", "lowest_plasmon_eV": 11.51, "interband_onset_eV": null, "reflectance_percent": {"450 nm": 34, "550 nm": 48, "633 nm": 52, "650 nm": 53}, "permittivity_at_633_nm": {"ε1": -3.4, "ε2": 7.1}, "interband_ε2": {"0.5 eV": 25, "0.75 eV": 21, "1 eV": 23, "1.25 eV": 20, "1.5 eV": 11, "2 eV": 6.7, "3 eV": 4.3, "5 eV": 6.5}, "plasmonic_quality_−ε1/ε2_at_633_nm": 0.48, "colour_CIELAB": {"L*": 75, "a*": -3, "b*": 16, "C*": 16}, "sunlight_absorbed_by_an_opaque_piece_percent": 47, "daylight_through_a_10_nm_film_percent": 48, "width_of_hyperbolic_range_eV": 0.3, "absorption_of_a_small_sphere_in_water_um2_per_um3": {"400 to 700 nm": 30, "700 to 1350 nm": 6.8}, "mean_interband_ε2_from_800_to_2500_nm": 20}, "structure": {"cell": {"a": 4.327, "c": 18.474}, "sites": [["Ba", "3a", 0, 0, 0], ["Pt", "3b", 0, 0, 0.5], ["Al", "6c", 0, 0, 0.1947]], "relaxed_in": "r²SCAN", "starting_structure": "a calculated one from the Alexandria database"}, "ground_state": {"method": "r²SCAN", "program": "dft", "energy_above_hull_meV_per_atom": 53, "magnetic_order": "ferromagnetic"}, "notes_on_the_results": {"notes": ["A reflectance is a flat surface's at normal incidence, and the colour is that of its mirror reflection in daylight. They and ε are means over polarisations. The film is free-standing, and the sunlight is AM1.5G. The sphere is far smaller than the wavelength, and a value for a range is a mean over photon energy.", "The crystal is so anisotropic that the film is calculated from the whole tensor of ε, and not from its mean. The film's value is the daylight that passes through flat grains which are much wider than the wavelength, averaged over all their orientations, for unpolarised light that falls face on. A single crystal 10 nm thick would pass 43 to 53%, depending on its orientation. A film whose grains are far smaller than its thickness would pass 48%, by Bruggeman's effective medium. We haven't tested either model of the grains against a measured film, and grains of a size between them can give a value outside both.", "The free electrons' plasma energy is 4.54 eV (5.3 across c and 2.4 along c). The plasmon is given for light polarised across c, where the crystal conducts best. That polarisation's ε₁ first rises through zero at 2.93 eV, but with an ε₂ of 4.0 that is too damped to count as a plasmon. With such a loss a zero counts only if its width is under a fifth of its energy, and this one's width is 1.08 eV. The lowest zero that is sharp, or has little loss, is the plasmon at 11.51 eV.", "Up to 8 eV, the mean ε₂ of the transitions between bands has a local peak of 9.2 at 4.0 eV. For light polarised across c, the ε₂ of the transitions between bands is already over 1 at 0.3 eV, the lowest energy that is looked at, so no onset is given. A clear window, in which it stays under 1 just above the plasmon, is looked for only where the plasmon lies under 5 eV.", "At 633 nm, by axis, ε is −7.9 + 8.1i across c and 5.6 + 4.9i along c. Depending on the polarisation, it reflects 65% across c and 25% along c, a contrast of 40 points.", "Between 0.5 and 5 eV, a small sphere of it in water absorbs with its most prominent peak at 2.69 eV, where its cross-section for each volume is 46 μm² per μm³ and ε is −2.2 + 4.3i for the polarisation that absorbs most. By 5 eV that cross-section has risen further, to 71. The sphere's plasmon needs ε₁ near −3.5 and a small ε₂.", "From 1.63 eV to 1.93 eV the crystal is hyperbolic: ε₁ is negative for one polarisation and positive for another, and in both larger in size than ε₂. The loss matters least at 1.80 eV, where ε is −10 + 8.7i across c and 5.5 + 4.7i along c. Its lower end is set by the positive ε₁, and just beyond it ε is 4.4 + 4.4i along c. Its upper end is set by the negative ε₁, and just beyond it ε is −8.1 + 8.2i across c.", "The remaining notes are on the crystal's structure and ground state.", "The crystal lies 53 meV per atom above another structure of this formula, one built by analogy with a form of BaPtIn₂, in space group Cmcm."]}, "run_times": {"this_property": ["r²SCAN single point with independent-particle optics (4 atoms, 2,560 k-points, 57 bands, k·p interpolation between the k-points, spin-polarised): 41 s on 16 vCPUs (AMD EPYC)."]}}